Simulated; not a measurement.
{"formula": "BaCu4S3", "space_group": "Cmcm", "property": "point defect", "of": {"defect": "Pm on Cu's site", "site": ["Cu", "8f", 0, 0.092, 0.5218]}, "method": {"name": "r²SCAN supercell at one k-point, searched from several starting structures in PBEsol, corrected for its size, and set against HSE06's band edges, with the 4f electrons of Pm held in the core, as many as Pm³⁺ has", "program": "VASP 6.6.1, with our DFT code for the band edges and the permittivity, and pydefect 0.10.1 for the correction", "known_error": "This sort of defect wasn't checked systematically, but donors' levels deeper than 0.1 eV were 0.4 eV from measured ones on average, and anion vacancies' 0.6 eV; any level at which the 4f shell of Pm gains or loses an electron is missing, and so is any charge that needs one; formation energies were 0.5 eV off for Schottky and Frenkel pairs, nearly all in halides, and a like calculation of neutral oxygen vacancies was 0.8 eV off."}, "notes": ["Only the nearest neighbours are listed, so longer bonds may be left out.", "The remaining notes are on the crystal's structure and ground state.", "r²SCAN puts Cu's and Ag's filled d levels too high, so such a compound's gap is typically 0.6 to 1.1 eV too narrow, and can close."], "caution": "Some of these results are doubtful; see the notes after them.", "values": {"host_band_gap_eV": 0.88, "stable_charges": [2, 1, 0], "further_charges_may_be_stable": true, "transition_levels": [{"charges": "+2/+1", "above_valence_band_eV": 0.84, "below_conduction_band_eV": 0.04, "kind": "shallow donor"}, {"charges": "+1/0", "above_valence_band_eV": 0.87, "below_conduction_band_eV": 0.01, "kind": "shallow donor"}], "formation_energy_with_fermi_level_at_valence_band_top_eV": {"+2": 1.03, "+1": 1.87, "0": 2.75}, "formation_energy_with_fermi_level_in_mid_gap_eV": 1.91, "growth_for_these_energies": {"favours_the_defect": "most", "chemical_potentials_from_elements_at_0_K_eV": {"Pm": -5.39, "Cu": 0.0}, "in_equilibrium_with": ["the phases into which the crystal would decompose, in its place", "elemental Cu", "solid BaCu₃S₃ from Alexandria", "solid BaPmCuS₃ (structure by analogy)"]}}, "structure": {"cell": {"a": 3.93, "b": 14.476, "c": 10.099}, "sites": [["Ba", "4c", 0, 0.2544, 0.25], ["Cu", "8f", 0, 0.092, 0.5218], ["Cu", "8f", 0, 0.5026, 0.1267], ["S", "4c", 0, 0.9422, 0.25], ["S", "8f", 0, 0.3504, 0.5513]], "relaxed_in": "r²SCAN", "starting_structure": "a measured one from the Crystallography Open Database"}, "ground_state": {"method": "r²SCAN", "program": "our DFT code", "energy_above_hull_meV_per_atom": 9, "magnetic_order": "none"}, "notes_on_the_results": {"notes": ["The perfect crystal gains by a distortion that a defect or a carrier set off in another calculation, so it is probably unstable at 0 K, and these numbers are for the undistorted form.", "Charges from +2 to 0 were calculated, in a supercell of 80 atoms whose images lie 10.1 Å apart. There, at one mean-value k-point, away from Γ, VASP relaxed twelve defect structures with PBEsol, and then, with r²SCAN, the best at each charge that the defect held. A relaxation stops, often at its first step in the second functional, once it is predicted to gain under 4 meV more in the first or 8 meV in the second, and that gain is counted. One that runs out of steps may have up to 50 meV left. The size correction (after Kumagai and Oba) uses a static permittivity of 14 to 29 by axis, from our DFT code's perturbation theory with r²SCAN. That functional gives this crystal a direct gap of only 0.46 eV, so the permittivity is a rough one, from a coarse k-mesh that avoids the points of high symmetry. Of two sites it is on the one that is lowest at a charge of +2, by 0.44 eV in PBEsol. Its other charges were started only there, and on another site its levels may differ.", "Aligned by the mean electrostatic potential, HSE06's valence-band top lies 0.63 eV below r²SCAN's, and its conduction-band bottom 0.08 eV above r²SCAN's, whose gap is 0.18 eV with the supercell's settings. Unless it is said below, a deep level stays put while those edges move, so its depth changes by that edge's shift.", "The level (+2/+1) is shallow: no deeper state of its electron was found by a search that began in PBEsol, and a hydrogen-like model with a calculated band mass of 0.3 free-electron masses binds it by roughly 0.04 eV. The level (+1/0) is shallow: no deeper state of its electron was found by a search that began in PBEsol, and a hydrogen-like model with a calculated band mass of 0.3 free-electron masses binds it by roughly 0.01 eV.", "At a charge of +2, it has 6 S at 2.76 to 3.02 Å and 5 Cu at 2.88 to 3.27 Å, where Cu had 3 S at 2.26 to 2.36 Å and 5 Cu at 2.62 to 2.79 Å, and lies 1.1 Å off the site, and 3 Cu atoms have moved 1.0 to 1.3 Å away from the defect's site.", "At a charge of 0 it or the atoms near it can rearrange, but the best such structure that was found misses being stable by 0.62 eV where it comes nearest: it has 6 S at 2.72 to 3.02 Å and 5 Cu at 2.83 to 3.31 Å, where Cu had 3 S at 2.26 to 2.36 Å and 5 Cu at 2.62 to 2.79 Å, and lies 1.0 Å off the site, and 5 Cu atoms have moved 0.9 to 1.2 Å away from the defect's site.", "These energies put the crystal 9 meV per atom above its competing phases of other formulas, which is within the functional's error, so it is taken as level with them, which narrows the chemical potentials' range or fixes them.", "The 4f electrons of Pm are held in the core, so any band edge, level or trapping that they would bring is left out. No run was made at a negative charge, since the search stops where PBEsol shows no level of the defect's own for more electrons, so such a state isn't ruled out."]}, "run_times": {"this_property": ["Our DFT code, r²SCAN single point (16 atoms, 48 k-points): 18 s on 4 vCPUs (AMD EPYC).", "Our DFT code, HSE06 single point with band energies (16 atoms, 81 k-points, bands at 1 k-point): 3.9 min on 16 vCPUs (AMD EPYC).", "Our DFT code, HSE06 single point (16 atoms, 81 k-points): 3.2 min on 16 vCPUs (AMD EPYC).", "Our DFT code, r²SCAN single point with band energies (16 atoms, 81 k-points, bands at 4 k-points): 20 s on 4 vCPUs (AMD EPYC).", "Our DFT code, r²SCAN DFPT permittivity and Born charges with their ground state (16 atoms, 48 k-points): 6.2 min on 16 vCPUs (AMD EPYC).", "Our DFT code, r²SCAN DFPT Γ-point phonons with their ground state (16 atoms, 48 k-points): 50 min on 16 vCPUs (AMD EPYC).", "pydefect, finite-size charge corrections, 9 runs: 2 to 3 s each on 4 vCPUs (AMD EPYC), summing to 23 s.", "Its runs, timed or not, include those on the perfect crystal, and any on an element, but not those behind its hull of competing phases."]}}